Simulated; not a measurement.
{"formula": "GdYN2", "space_group": "R-3m", "property": "band gap", "method": {"name": "HSE06, without phonons or spin–orbit coupling", "program": "dft", "known_error": "In our tests on 27 semiconductors to which it gave under 1 eV, HSE06 missed the measured gap by 0.2 eV on average."}, "notes": ["The least direct gap is taken within one spin.", "HSE06 with spin–orbit coupling isn't set up here for magnets.", "Coordinates of k are in the reciprocal axes of the conventional cell.", "The remaining notes are on the crystal's structure and ground state.", "r²SCAN can choose the wrong magnetic order in a metal."], "caution": "The crystal's structure or ground state is in some doubt; see the notes after the results.", "structure": {"cell": {"a": 3.489, "c": 17.107}, "sites": [["Gd", "3a", 0, 0, 0], ["Y", "3b", 0, 0, 0.5], ["N", "6c", 0, 0, 0.2489]], "relaxed_in": "r²SCAN", "starting_structure": "a calculated one from the Alexandria database"}, "values": {"band_gap_eV": 0.51, "gap_type": "indirect", "valence_top_at": "Γ", "conduction_bottom_at": "zone-boundary point k = (0, 0.5, 1)", "least_direct_gap_eV": 0.99, "least_direct_gap_at": "zone-boundary point k = (0, 0.5, 1)", "band_gap_with_spin_orbit_eV": null}, "ground_state": {"method": "r²SCAN", "program": "dft", "energy_above_hull_meV_per_atom": 3, "band_gap_eV": 0.0, "magnetic_order": "ferromagnetic", "kind_of_order_is_decided_in_this_method": false}, "notes_on_the_results": {"notes": ["Both edges belong to the majority spin.", "The structure was relaxed as a metal's, since r²SCAN leaves it no gap.", "The remaining notes are on the crystal's structure and ground state.", "The magnetic order is undecided, since the lowest states are too close to rank with confidence.", "The gap depends on the order: in r²SCAN and on the same k-points, another state, with opposed spins and no net moment, has a gap of 0.43 eV.", "The ground state's bands, in r²SCAN, touch or overlap only slightly, and that functional can close a real gap."]}, "run_times": {"this_property": ["HSE06 single point, 2 runs (4 atoms, 256 k-points, spin-polarised): 11 to 23 s each on 16 vCPUs (Intel Xeon).", "PBEsol+U single point (4 atoms, 49 k-points, spin-polarised): 4 s on 4 vCPUs (Intel Xeon).", "HSE06 single point with band energies (4 atoms, 256 k-points, bands at 5 k-points, spin-polarised): 28 s on 16 vCPUs (Intel Xeon).", "Together these used 17 vCPU-minutes."]}}